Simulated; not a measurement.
{"material": "amorphous SiO₂/largely crystalline HfO₂ with an oxide layer of 75% Al and 25% Nb", "family": "dipole layers between amorphous silica and largely crystalline hafnia", "design": {"dopant": "Nb", "codopant": "Al", "share": 75}, "added_cations_1e14_per_cm2": {"Al": 5.44, "Nb": 1.81}, "method": "Learned potentials made this structure. NEP89 quenched the two films, and PET-MAD relaxed them, and then, with every mass set to 25 u, melted the middle of the stack at 5000 K, held it at 3200 K for 4.5 ps, cooled it to 1400 K in 9 ps and then to 100 K, and relaxed it. r²SCAN at 500 eV (PAW, Γ point, dipole correction) then relaxed it for up to 12 steps, towards 0.12 eV/Å. Atoms tagged 0 stayed where the potentials put them, and those tagged 2 moved as one body. The undoped stacks' and crystalline oxides' values were calculated beforehand in the DFT code, with the same PAW files. A threshold shift is the vacuum step of a blank, which is the same stack with a layer of HfO₂, less this stack's.", "check_against_measurements": "This method missed its check: for six elements, differences between mean shifts were 0.32 V off, where 0.25 was allowed and predicting no change gives 0.44. That supports a large change's direction, and not its size. The other quantities are unchecked. Measured with Al alone, in other stacks: +40 mV for each 10¹⁴/cm² (Suarez-Segovia et al., IEEE Electron Device Letters), and +0.12 V for 0.56 nm of its oxide (Zheng et al., IEEE Transactions on Electron Devices, 2022). No measured shift was compared for Nb.", "limits": "There is no silicon channel, gate metal or fixed charge, and the layer was put at the interface by hand. The potentials have no explicit long-range electrostatics. PET-MAD's energies favour large dipoles more than r²SCAN's do, so it probably exaggerates differences between layers. The slab's free faces can set its gap. The melt's height is fixed by an assumed volume for each oxide, which the added thickness mostly repeats.", "note": "This is one small glass. Its step scatters from glass to glass by 0.6 to 1.2 V, depending on the layer, so only the mean of many is a prediction. A state's shares are as the DFT code divides it among the atoms, and another division would give other shares.", "zero_of_the_shifts": "The blank only adds HfO₂ to HfO₂, which should shift nothing, yet its vacuum step lies 0.26 ± 0.05 V from that of the stack with no layer, for an unknown cause. So the zero of these shifts is unsure by about that much, and those from the blank were mostly more negative than the measured ones.", "threshold_shift_of_all_cells_V": {"mean": 0.291, "standard_error": 0.074, "cells": 128, "mean_from_the_stack_with_no_layer": 0.556}, "r2SCAN": {"vacuum_step_hafnia_less_silica_eV": -2.247, "slab_gap_eV": 3.762, "highest_filled_state_shares": {"Si": 0.01, "O": 0.94, "Hf": 0.01, "Al": 0.04, "Nb": 0.0}, "lowest_empty_state_shares": {"Si": 0.0, "O": 0.4, "Hf": 0.6, "Al": 0.0, "Nb": 0.0}, "threshold_shift_V": 0.72, "largest_force_left_eV_per_angstrom": 0.088, "dopants": {"Al": {"effective_coordination_number": 4.01, "oxygen_bond_angstrom": 1.782, "share_of_its_oxygens_on_Si": 0.39, "share_of_its_oxygens_on_Hf": 0.57}, "Nb": {"effective_coordination_number": 3.81, "oxygen_bond_angstrom": 1.855, "share_of_its_oxygens_on_Si": 0.44, "share_of_its_oxygens_on_Hf": 0.22}}, "Si_O_Si_bridges": 41, "oxygens_on_one_Si": 15, "O_O_bonds": 0}, "structure_from_the_learned_potentials": {"cell_angstrom": [10.5, 10.5, 29.0], "elements": "Si Si O O Si O Si O Si Si O O O O O O Si O O Si O O Si O O O O O Si O O O O Si O O Si Si O O Si O Si Si O O Si Si O O O O O O Si O O O O O O O Si O O Si O Si Si O O Si O O O Hf Hf O Hf Hf O Hf Hf O O O O O O Hf O O O O O O O O O Hf Hf O O O Hf Hf O O O Hf O O O O Hf O Hf O O Hf Hf O Hf Hf Hf Hf O O O O O Hf O Hf O O O O O Hf O O O Hf Al Nb O O Al Al O O Al Al Nb O O O O O O O O O O Al", "tags": "1010111100011110001000011011000000011001111000111010100111000110000100011122122211121221221112212221211211121222212111221211212111222211212111221111111111111111111111", "positions_angstrom": [[0.793, 3.448, 11.962], [3.743, 7.962, 6.27], [9.832, 9.321, 10.482], [6.683, 7.696, 8.164], [10.304, 4.054, 16.726], [1.134, 7.639, 9.654], [6.427, 9.151, 14.657], [2.735, 5.632, 9.319], [7.82, 4.75, 7.322], [2.595, 2.684, 7.599], [5.491, 1.182, 6.436], [0.159, 9.894, 12.954], [5.157, 8.085, 14.546], [3.277, 8.323, 16.53], [6.063, 10.211, 10.739], [7.615, 5.301, 8.841], [2.109, 6.927, 8.579], [10.08, 1.79, 8.435], [6.433, 6.671, 10.624], [6.416, 6.373, 9.049], [4.412, 10.348, 8.398], [3.906, 3.559, 7.918], [4.159, 0.345, 6.862], [6.519, 10.212, 13.436], [7.654, 8.514, 11.939], [9.396, 4.462, 7.159], [4.821, 2.752, 12.743], [2.55, 8.435, 13.942], [6.806, 7.455, 6.553], [1.114, 6.364, 7.447], [6.284, 1.548, 8.932], [2.072, 2.208, 9.035], [2.573, 7.153, 5.417], [4.028, 4.717, 9.039], [5.128, 5.672, 8.386], [0.245, 3.464, 10.424], [10.026, 7.958, 9.714], [6.64, 1.864, 7.367], [7.368, 5.939, 6.297], [2.377, 3.03, 11.899], [10.036, 10.455, 11.601], [9.94, 3.989, 15.027], [7.17, 10.035, 11.928], [9.496, 8.738, 6.625], [3.752, 9.564, 5.969], [1.523, 3.654, 6.926], [3.691, 8.776, 14.998], [0.579, 2.076, 9.654], [4.409, 4.036, 10.46], [0.493, 5.216, 5.23], [7.697, 6.083, 12.876], [6.892, 3.44, 7.09], [9.283, 1.217, 15.288], [9.544, 8.254, 8.186], [1.056, 6.641, 5.855], [9.126, 6.868, 10.565], [4.154, 1.425, 10.586], [0.543, 0.941, 10.785], [3.296, 7.754, 7.834], [2.926, 1.389, 6.708], [8.011, 1.134, 6.969], [8.479, 0.5, 11.818], [3.894, 2.806, 11.401], [10.473, 7.84, 5.672], [5.292, 7.533, 5.937], [9.605, 1.288, 6.941], [10.063, 10.273, 6.56], [5.202, 0.594, 9.672], [0.107, 3.94, 6.222], [7.954, 8.522, 6.082], [10.096, 2.412, 5.833], [7.784, 6.967, 11.526], [4.01, 10.36, 15.125], [2.275, 5.27, 14.898], [1.958, 4.091, 21.954], [8.678, 0.59, 23.335], [7.229, 2.351, 18.459], [4.677, 7.596, 21.76], [3.431, 0.592, 23.345], [6.092, 2.342, 22.235], [8.939, 9.3, 16.623], [2.02, 9.328, 17.661], [2.029, 2.367, 18.22], [9.929, 4.094, 21.749], [0.538, 9.376, 20.147], [9.928, 0.593, 21.753], [4.727, 2.345, 23.711], [5.889, 0.654, 18.107], [4.677, 0.596, 21.757], [0.845, 5.842, 22.235], [3.366, 2.222, 19.905], [1.014, 7.586, 18.252], [5.877, 2.336, 20.032], [9.926, 7.593, 21.75], [1.958, 7.594, 21.955], [5.708, 4.963, 14.52], [9.976, 2.345, 23.709], [7.536, 9.343, 23.759], [7.535, 5.838, 23.764], [7.388, 9.432, 17.99], [6.092, 9.342, 22.237], [3.325, 0.732, 17.656], [6.178, 4.097, 18.151], [2.285, 2.342, 23.77], [9.896, 7.715, 19.667], [9.809, 0.588, 19.64], [3.377, 3.76, 17.929], [2.286, 9.343, 23.77], [0.637, 2.322, 19.934], [3.43, 7.592, 23.347], [7.207, 0.592, 21.944], [4.677, 4.1, 21.76], [1.957, 0.592, 21.957], [5.798, 9.391, 20.124], [0.844, 2.342, 22.239], [3.359, 9.209, 19.292], [7.158, 5.906, 18.259], [8.632, 7.417, 18.037], [9.976, 9.338, 23.71], [8.681, 7.589, 23.336], [9.801, 4.1, 19.675], [7.534, 2.34, 23.758], [4.457, 0.533, 19.618], [4.678, 7.643, 19.645], [0.844, 9.341, 22.238], [9.121, 7.381, 16.026], [7.208, 4.092, 21.945], [7.582, 6.019, 16.125], [8.57, 2.425, 19.926], [0.018, 7.432, 14.455], [7.204, 7.59, 21.951], [3.43, 4.092, 23.346], [9.976, 5.84, 23.706], [8.68, 4.09, 23.334], [8.574, 9.363, 19.667], [0.748, 2.7, 16.695], [4.727, 5.843, 23.721], [5.803, 5.848, 20.024], [2.284, 5.843, 23.766], [4.527, 4.036, 19.497], [3.341, 6.052, 19.29], [8.923, 3.788, 17.683], [4.729, 9.345, 23.716], [6.09, 5.84, 22.242], [6.864, 6.285, 14.434], [0.672, 5.547, 14.391], [7.611, 2.907, 13.849], [8.54, 5.662, 19.721], [10.023, 0.252, 16.449], [9.328, 2.494, 14.192], [6.069, 7.668, 18.143], [0.576, 0.398, 18.008], [4.908, 0.614, 16.433], [1.682, 5.977, 18.744], [5.87, 3.154, 14.255], [0.901, 9.69, 15.847], [6.351, 9.884, 16.111], [10.423, 2.467, 12.867], [0.64, 4.95, 12.596], [8.478, 0.789, 17.992], [0.588, 5.93, 20.177], [7.601, 8.003, 14.679], [0.812, 4.472, 18.258], [5.499, 2.175, 15.823], [10.407, 5.754, 16.404], [0.935, 9.007, 14.188]]}, "structure_after_r2SCAN": {"cell_angstrom": [10.5, 10.5, 29.0], "elements": "Si Si O O Si O Si O Si Si O O O O O O Si O O Si O O Si O O O O O Si O O O O Si O O Si Si O O Si O Si Si O O Si Si O O O O O O Si O O O O O O O Si O O Si O Si Si O O Si O O O Hf Hf O Hf Hf O Hf Hf O O O O O O Hf O O O O O O O O O Hf Hf O O O Hf Hf O O O Hf O O O O Hf O Hf O O Hf Hf O Hf Hf Hf Hf O O O O O Hf O Hf O O O O O Hf O O O Hf Al Nb O O Al Al O O Al Al Nb O O O O O O O O O O Al", "tags": "1010111100011110001000011011000000011001111000111010100111000110000100011122122211121221221112212221211211121222212111221211212111222211212111221111111111111111111111", "positions_angstrom": [[0.837, 3.705, 11.835], [3.743, 7.962, 6.27], [9.946, 9.406, 10.462], [6.683, 7.696, 8.164], [10.376, 4.492, 16.543], [1.167, 7.674, 9.652], [6.447, 9.489, 14.556], [2.728, 5.624, 9.318], [7.82, 4.75, 7.322], [2.595, 2.684, 7.599], [5.491, 1.182, 6.436], [0.013, 10.225, 12.947], [5.144, 8.493, 14.441], [3.308, 8.818, 16.39], [5.986, 10.199, 10.686], [7.615, 5.301, 8.841], [2.109, 6.927, 8.579], [10.08, 1.79, 8.435], [6.475, 6.699, 10.628], [6.416, 6.373, 9.049], [4.412, 10.348, 8.398], [3.906, 3.559, 7.918], [4.159, 0.345, 6.862], [6.588, 10.493, 13.306], [7.661, 8.649, 11.868], [9.396, 4.462, 7.159], [4.809, 2.894, 12.744], [2.591, 8.919, 13.783], [6.806, 7.455, 6.553], [1.114, 6.364, 7.447], [6.284, 1.548, 8.932], [2.072, 2.208, 9.035], [2.573, 7.153, 5.417], [4.028, 4.717, 9.039], [5.128, 5.672, 8.386], [0.304, 3.648, 10.29], [10.073, 8.029, 9.7], [6.64, 1.864, 7.367], [7.368, 5.939, 6.297], [2.385, 3.168, 11.839], [9.984, 10.619, 11.504], [9.976, 4.403, 14.861], [7.156, 10.161, 11.799], [9.496, 8.738, 6.625], [3.752, 9.564, 5.969], [1.523, 3.654, 6.926], [3.721, 9.252, 14.852], [0.573, 2.195, 9.618], [4.468, 4.078, 10.45], [0.493, 5.216, 5.23], [7.847, 6.294, 12.892], [6.892, 3.44, 7.09], [9.276, 1.705, 15.229], [9.544, 8.254, 8.186], [1.056, 6.641, 5.855], [9.162, 6.965, 10.552], [4.153, 1.484, 10.595], [0.52, 1.122, 10.792], [3.296, 7.754, 7.834], [2.926, 1.389, 6.708], [8.011, 1.134, 6.969], [8.423, 0.646, 11.553], [3.901, 2.878, 11.385], [10.473, 7.84, 5.672], [5.292, 7.533, 5.937], [9.605, 1.288, 6.941], [10.063, 10.273, 6.56], [5.162, 0.63, 9.652], [0.107, 3.94, 6.222], [7.954, 8.522, 6.082], [10.096, 2.412, 5.833], [7.822, 7.094, 11.488], [4.083, 10.826, 14.969], [2.277, 5.716, 14.767], [2.087, 4.578, 21.768], [8.806, 1.077, 23.15], [7.325, 2.813, 18.267], [4.805, 8.083, 21.575], [3.56, 1.079, 23.16], [6.221, 2.828, 22.049], [9.01, 9.731, 16.46], [2.072, 9.812, 17.542], [2.129, 2.855, 18.04], [10.057, 4.581, 21.564], [0.675, 9.852, 19.944], [10.056, 1.08, 21.568], [4.856, 2.832, 23.526], [5.964, 1.111, 17.944], [4.806, 1.083, 21.572], [0.973, 6.329, 22.05], [3.471, 2.711, 19.733], [1.089, 8.036, 18.06], [5.987, 2.804, 19.856], [10.055, 8.08, 21.565], [2.086, 8.081, 21.77], [5.705, 5.334, 14.403], [10.104, 2.832, 23.524], [7.664, 9.83, 23.574], [7.663, 6.325, 23.579], [7.455, 9.879, 17.858], [6.221, 9.829, 22.052], [3.404, 1.2, 17.495], [6.269, 4.567, 18.001], [2.413, 2.829, 23.585], [10.005, 8.181, 19.484], [9.891, 1.065, 19.464], [3.468, 4.258, 17.764], [2.414, 9.83, 23.584], [0.75, 2.798, 19.76], [3.558, 8.079, 23.161], [7.335, 1.079, 21.758], [4.806, 4.586, 21.574], [2.086, 1.079, 21.771], [5.928, 9.87, 19.932], [0.973, 2.829, 22.053], [3.465, 9.695, 19.143], [7.244, 6.372, 18.13], [8.698, 7.879, 17.892], [10.105, 9.825, 23.524], [8.81, 8.076, 23.151], [9.907, 4.558, 19.497], [7.662, 2.827, 23.573], [4.557, 1.014, 19.45], [4.762, 8.123, 19.465], [0.972, 9.828, 22.053], [9.186, 7.805, 15.877], [7.336, 4.579, 21.759], [7.67, 6.373, 16.042], [8.666, 2.893, 19.754], [0.071, 7.832, 14.311], [7.332, 8.077, 21.766], [3.558, 4.579, 23.16], [10.104, 6.326, 23.521], [8.809, 4.576, 23.149], [8.7, 9.822, 19.51], [0.866, 3.176, 16.51], [4.855, 6.33, 23.536], [5.906, 6.333, 19.866], [2.412, 6.33, 23.58], [4.634, 4.514, 19.318], [3.439, 6.54, 19.113], [9.022, 4.201, 17.524], [4.857, 9.832, 23.53], [6.218, 6.327, 22.057], [6.95, 6.568, 14.38], [0.695, 5.938, 14.186], [7.625, 3.305, 13.694], [8.656, 6.119, 19.561], [10.073, 0.681, 16.287], [9.329, 2.91, 14.06], [6.143, 8.128, 17.972], [0.633, 0.882, 17.829], [4.987, 1.037, 16.29], [1.782, 6.439, 18.548], [5.893, 3.521, 14.138], [0.964, 10.136, 15.711], [6.402, 10.272, 15.988], [10.396, 2.804, 12.743], [0.768, 5.234, 12.429], [8.541, 1.225, 17.854], [0.717, 6.406, 19.998], [7.601, 8.327, 14.601], [0.903, 4.94, 18.085], [5.622, 2.604, 15.748], [10.451, 6.174, 16.235], [0.967, 9.402, 14.079]]}, "run_times": ["melt and quench of 2 cells with the learned potential PET-MAD, 64 runs (166 atoms): 2,433 to 7,485 s each on 4 vCPUs (AMD EPYC, Intel Xeon).", "r²SCAN relaxation, 128 runs (166 atoms): 93 to 1,123 s each on 16 vCPUs (AMD EPYC, Intel Xeon).", "HSE06 single point, 4 runs (166 atoms): 483 to 681 s each on 16 vCPUs (AMD EPYC)."]}